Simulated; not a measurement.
{"reaction": "ZnMe(OiPr) → ZnMe(OH) + propene", "what": "Loss of an alkene from OiPr in isopropoxo(methyl)zinc, in the gas", "ligands": {"Me": "methyl", "OiPr": "isopropoxo", "OH": "hydroxo"}, "about": "Each species is calculated as one uncharged molecule in vacuum, in its lowest form found, whatever its form in a real solid, liquid or vapour. Molecules are chosen to fill series, and some have never been made.", "series": ["Loss of an alkene from X in ZnMeX, in the gas", "Loss of an alkene from OiPr in Zn(OiPr)Z, in the gas"], "method": {"program": "The DFT code, in Gaussian basis sets, with all electrons and scalar relativity (X2C).", "structures": "Shapes, conformers and spins were searched with the learned potential OrbMol-v2. The lowest few of each spin were then relaxed in PBE0-D3(BJ), which also gave the harmonic vibrations. That used x2c-TZVPPall on C and H, and the energies' basis on other atoms.", "energies": "Single points on those structures, each with a search for lower electronic states, in x2c-TZVPPall (quadruple zeta from K on) with added diffuse functions, and with no counterpoise correction. Open shells are unrestricted, and so is a singlet where that lowers it. Each species has the spin that is lowest in ωB97M-V, which is the main method. ωB97M(2) is a double hybrid.", "CCSD(T)": "On restricted Hartree–Fock orbitals, in x2c-TZVPPall, plus MP2's change on going to x2c-QZVPPall with added diffuse functions. Hf to Hg instead have cc-pwCVTZ-PP and cc-pwCVQZ-PP, with core potentials. The valence is correlated, with any shells just under it, and the rest is frozen. It isn't extrapolated to a complete basis.", "thermal_terms": "An ideal gas at 1 bar, of rigid rotors with PBE0-D3(BJ)'s unscaled harmonic vibrations. The entropy of modes under about 100 cm⁻¹ is damped by Grimme's formula. Only one conformer counts, so entropies and free energies of floppy molecules are rough. All the methods share these terms, and the spin–orbit shift.", "charges_and_bond_orders": "Intrinsic charges and spin populations come from the DFT code's own form of intrinsic atomic orbitals, and bond orders are Wiberg–Mayer indices in similar orbitals.", "spin_orbit_coupling": "Only degenerate radicals' first-order lowering is counted, from their PBE0 orbitals, or for a free atom from the DFT code's built-in PBE atom."}, "check_against_measurements": "This kind of step is unchecked, as the check had no such case. On 16 measured enthalpies of reductive elimination (of H2, CH4, SiH4 or a halogen, mostly from groups 13 and 14), ωB97M-V is off by a mean of 11 kJ/mol (3.7%), and passes the marks that were set beforehand.", "check_of_the_search": "Of 139 random reactions that were searched again, with 2.5 times the effort and other random starts, 0 of 263 species and 2 of 32 saddles came out over 4 kJ/mol lower. The largest fall in a barrier was 41 kJ/mol (13%). The reaction enthalpies moved by a mean of 0.1 kJ/mol (0.04%). That leaves out 1 whose repeat hadn't ended.", "products_less_reactants": {"enthalpy_at_298_K_kJ_per_mol": {"ωB97M-V": 54.4, "PBE0-D3(BJ)": 64.0, "r²SCAN-D4": 60.9, "ωB97M(2)": 57.9, "CCSD(T)": 56.0}, "agreement": "The 5 values agree on its sign. They span 10 kJ/mol, or 18% of ωB97M-V's.", "its_parts_kJ_per_mol": {"ωB97M-V electronic energy": 64.8, "spin–orbit shift": 0.0, "PBE0-D3(BJ) zero-point energy": -13.7, "heating to 298 K": 3.4}, "PBE0-D3(BJ)_entropy_at_298_K_J_per_mol_K": 176, "ωB97M-V_Gibbs_energy_at_1_bar_kJ_per_mol": {"298 K": 2, "500 K": -36, "700 K": -73}, "D3(BJ)_dispersion's_part_of_PBE0's_value_kJ_per_mol": 9.5}, "barrier": {"path": "One step, in the reactant's spin, in which a hydrogen moves from the alkyl group's second carbon to the ligand's donor atom, whose bond to that group breaks. No other mechanism was searched, and one may be faster.", "search": "It's the lowest found in 24 tries with the learned potential OrbMol-v2, refined in PBE0-D3(BJ). Only the potential's own saddle, which lies close by, was followed downhill to both sides.", "check_against_measurements": "This kind of step is unchecked, as the check had no such case. A check on 9 measured activation energies (of β-hydride elimination from alkyls of B, Al and Ga, and of the decay of SiH4, Si2H6 and GeH4) missed its marks, as only 5 gave a saddle in PBE0. With ωB97M-V added for such saddles, 9 of the same cases give one, and ωB97M-V is off by a mean of 10 kJ/mol (6.3%), and most on Si2H6, whose saddle lies under its products. Its changes between like molecules are 83% off, and too few are clear for a verdict.", "from_the_separate_reactants_to_the_saddle_without_tunnelling": {"enthalpy_at_298_K_kJ_per_mol": {"ωB97M-V": 254.0, "PBE0-D3(BJ)": 248.0, "r²SCAN-D4": 237.5, "ωB97M(2)": 255.3, "CCSD(T)": 257.6}, "agreement": "The 5 values agree on its sign. They span 20 kJ/mol, or 8% of ωB97M-V's.", "its_parts_kJ_per_mol": {"ωB97M-V electronic energy": 274.0, "spin–orbit shift": 0.0, "PBE0-D3(BJ) zero-point energy": -20.7, "heating to 298 K": 0.7}, "PBE0-D3(BJ)_entropy_at_298_K_J_per_mol_K": 12, "ωB97M-V_Gibbs_energy_at_1_bar_kJ_per_mol": {"298 K": 250, "500 K": 248, "700 K": 245}, "D3(BJ)_dispersion's_part_of_PBE0's_value_kJ_per_mol": 0.5}, "saddle_in_PBE0-D3(BJ)": {"imaginary_wavenumber_cm⁻¹": 1712, "breaking": [{"bond": "C–H", "length_Å": 1.488, "order": 0.37}, {"bond": "O–C", "length_Å": 1.758, "order": 0.55}], "forming": [{"bond": "O–H", "length_Å": 1.172, "order": 0.45}], "moving_hydrogen's_intrinsic_charge_e": 0.33, "centre's_intrinsic_charge_e": 1.25, "atoms_Å": "Zn 0.000 0.000 0.000; C 0.255 -1.871 0.283; H -0.628 -2.316 0.744; H 1.110 -2.044 0.940; H 0.443 -2.381 -0.663; C 0.463 3.826 -1.146; C -0.366 2.799 -1.692; C 0.105 1.990 -2.859; O -0.217 1.753 -0.287; H -0.019 4.709 -0.745; H 1.428 3.989 -1.616; H 0.443 2.714 -0.159; H -1.442 2.937 -1.644; H -0.450 1.059 -2.980; H 1.169 1.764 -2.763; H -0.028 2.580 -3.771"}}, "rates": {"method": "Transition-state theory for this one path, with no tunnelling or recrossing. It's capped where the step or its reverse would outrun the collisions of hard spheres 5 Å across. It's the forward rate alone, in the high-pressure limit, so a small molecule at a reactor's pressure can be far slower, and a surface far faster. The rates aren't checked against measurements, and an error of 10 kJ/mol changes one 8-fold at 300 °C. The methods share their entropies, whose error can be tenfold too, and isn't in the spread.", "200 °C": {"log10_of_the_rate_per_s": {"ωB97M-V": -14.4, "PBE0-D3(BJ)": -13.7, "r²SCAN-D4": -12.6, "ωB97M(2)": -14.5, "CCSD(T)": -14.8}, "spread_across_methods_in_powers_of_ten": 2.2, "in_ωB97M-V": {"set_by": "the saddle", "ΔH_kJ_per_mol": 255, "log10_of_the_prefactor_of_exp(−ΔH/RT)_per_s": 13.8}}, "300 °C": {"log10_of_the_rate_per_s": {"ωB97M-V": -9.4, "PBE0-D3(BJ)": -8.8, "r²SCAN-D4": -7.9, "ωB97M(2)": -9.5, "CCSD(T)": -9.7}, "spread_across_methods_in_powers_of_ten": 1.8, "in_ωB97M-V": {"set_by": "the saddle", "ΔH_kJ_per_mol": 255, "log10_of_the_prefactor_of_exp(−ΔH/RT)_per_s": 13.9}}, "400 °C": {"log10_of_the_rate_per_s": {"ωB97M-V": -5.9, "PBE0-D3(BJ)": -5.4, "r²SCAN-D4": -4.6, "ωB97M(2)": -6.0, "CCSD(T)": -6.1}, "spread_across_methods_in_powers_of_ten": 1.6, "in_ωB97M-V": {"set_by": "the saddle", "ΔH_kJ_per_mol": 255, "log10_of_the_prefactor_of_exp(−ΔH/RT)_per_s": 14.0}}}, "species": [{"species": "ZnMe(OiPr)", "name": "isopropoxo(methyl)zinc", "formula": "C4H10OZn", "spin": "singlet", "starts_relaxed": {"by the learned potential": 32, "by DFT, until clearly higher": 2}, "in_PBE0-D3(BJ)": {"bonds_to_the_centre": [{"ligand": "Me", "count": 1, "distances_Å": {"Zn–C": 1.905}, "bond_order": 0.67, "relaxed_force_constant_N_per_m": 244, "ligand's_intrinsic_charge_e": -0.52}, {"ligand": "OiPr", "count": 1, "distances_Å": {"Zn–O": 1.77}, "bond_order": 0.41, "relaxed_force_constant_N_per_m": 332, "ligand's_intrinsic_charge_e": -0.75}], "angles_degrees": {"C–Zn–O": [175]}, "centre's_charge_e": {"intrinsic": 1.27, "Bader": 0.98}, "dipole_moment_D": 1.24, "highest_filled_level_eV": -7.17, "orbital_gap_eV": 6.71, "zero_point_energy_kJ_per_mol": 349.6, "entropy_at_298_K_J_per_mol_K": 396, "strongest_harmonic_infrared_bands_[cm⁻¹,km/mol]": [[717, 60], [1015, 70], [1198, 143], [3023, 53], [3103, 88]], "atoms_Å": "Zn 0.000 0.000 0.000; C 0.802 -1.638 0.549; H 0.047 -2.326 0.934; H 1.538 -1.463 1.336; H 1.306 -2.121 -0.290; C 0.831 3.182 -0.580; C -0.372 2.518 -1.226; C -0.053 2.041 -2.633; O -0.873 1.478 -0.432; H 1.165 4.052 -1.150; H 1.669 2.477 -0.525; H 0.588 3.504 0.434; H -1.175 3.267 -1.297; H -0.923 1.554 -3.075; H 0.772 1.319 -2.609; H 0.249 2.869 -3.280"}}, {"species": "ZnMe(OH)", "name": "hydroxo(methyl)zinc", "formula": "CH4OZn", "spin": "singlet", "starts_relaxed": {"by the learned potential": 32, "by DFT, until clearly higher": 3}, "in_PBE0-D3(BJ)": {"bonds_to_the_centre": [{"ligand": "Me", "count": 1, "distances_Å": {"Zn–C": 1.905}, "bond_order": 0.67, "relaxed_force_constant_N_per_m": 245, "ligand's_intrinsic_charge_e": -0.52}, {"ligand": "OH", "count": 1, "distances_Å": {"Zn–O": 1.769}, "bond_order": 0.43, "relaxed_force_constant_N_per_m": 351, "ligand's_intrinsic_charge_e": -0.76}], "angles_degrees": {"C–Zn–O": [176]}, "centre's_charge_e": {"intrinsic": 1.28, "Bader": 0.99}, "dipole_moment_D": 1.83, "highest_filled_level_eV": -8.07, "orbital_gap_eV": 7.42, "zero_point_energy_kJ_per_mol": 126.5, "entropy_at_298_K_J_per_mol_K": 308, "strongest_harmonic_infrared_bands_[cm⁻¹,km/mol]": [[691, 77], [713, 67], [722, 29], [756, 56], [3934, 48]], "atoms_Å": "Zn 0.000 0.000 0.000; C 0.301 -1.876 -0.137; H -0.290 -2.297 -0.952; H 0.019 -2.383 0.787; H 1.354 -2.084 -0.336; O -0.361 1.731 0.031; H 0.122 2.260 0.665"}}, {"species": "propene", "name": "propene", "formula": "C3H6", "smiles": "C=CC", "spin": "singlet"}], "run_times": ["search over shapes, conformers and spins, with the learned potential OrbMol-v2, 3 runs (7 to 16 atoms): 18 to 84 s each on 4 vCPUs (AMD EPYC, Intel Xeon).", "PBE0-D3(BJ) relaxations and vibrations, in the DFT code (16 atoms): 144 s on 8 vCPUs (AMD EPYC).", "single points in four functionals, with PBE0's charges and bond orders, in the DFT code, 2 runs (16 atoms): 92 to 96 s each on 8 vCPUs (AMD EPYC).", "PBE0-D3(BJ) relaxations and vibrations, in the DFT code, 2 runs (7 to 9 atoms): 12 to 71 s each on 4 vCPUs (AMD EPYC).", "single points in four functionals, with PBE0's charges and bond orders, in the DFT code, 2 runs (7 to 9 atoms): 22 to 27 s each on 4 vCPUs (AMD EPYC).", "CCSD(T) in a triple-zeta basis, and MP2 in a quadruple-zeta one, in the DFT code, 2 runs (16 atoms): 197 to 270 s each on 16 vCPUs (AMD EPYC).", "CCSD(T) in a triple-zeta basis, and MP2 in a quadruple-zeta one, in the DFT code, 2 runs (7 to 9 atoms): 7 to 13 s each on 8 vCPUs (AMD EPYC).", "search for the saddle point, with the learned potential OrbMol-v2 (16 atoms): 243 s on 4 vCPUs (AMD EPYC).", "PBE0-D3(BJ) saddle search and vibrations, in the DFT code (16 atoms): 90 s on 8 vCPUs (AMD EPYC)."]}